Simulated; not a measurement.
{"formula": "InAs2Se6", "space_group": "C2/c", "property": "pair of antisites", "of": {"defect": "As and In on each other's sites", "charge": 0}, "method": {"name": "r²SCAN+rVV10 supercell, relaxed in a fixed cell", "program": "dft", "known_error": "It wasn't checked against measurement; in our tests larger cells changed it by up to 0.52 eV, and may change it by more where the two atoms aren't neighbours or leave their sites."}, "caution": "The crystal's structure or ground state is in some doubt; see the notes after the results.", "structure": {"cell": {"a": 13.681, "b": 12.244, "c": 7.869, "beta": 123.3}, "sites": [["In", "4e", 0, 0.1503, 0.25], ["As", "8f", 0.1968, 0.4039, 0.4884], ["Se", "8f", 0.0636, 0.4476, 0.9856], ["Se", "8f", 0.1388, 0.2501, 0.5955], ["Se", "8f", 0.1415, 0.0445, 0.1855]], "relaxed_in": "r²SCAN+rVV10", "starting_structure": "a calculated one from the Alexandria database"}, "values": {"energy_to_exchange_two_nearby_atoms_eV": null}, "ground_state": {"method": "r²SCAN+rVV10", "program": "dft", "energy_above_hull_meV_per_atom": 109, "magnetic_order": "none"}, "notes_on_the_results": {"notes": ["Its energy isn't settled. Of the 50 atoms over 5.0 Å away, it moves 46 by more than the 0.5 Å that is allowed. The largest such move is Se's 1.91 Å, so the supercell may be too small for it, or the crystal unstable. The crystal itself has a lower form, into which the defect lets it relax. With both atoms back on their own sites, the supercell of 72 atoms relaxes to 16 meV per atom under the crystal, or 1.18 eV in all. There Se has moved furthest, by 3.60 Å, and to within 0.1 Å the space group is P1. In a supercell of 72 atoms that repeats every 13.7 Å, the calculation gave 0.32 eV for the exchange of As–In (3.86 Å). The swap is set against the supercell relaxed without it, which lies 1.18 eV under the undistorted crystal. A lone swap's energy in this crystal may be very different, so nothing here counts as a value. A learned potential (PET-OMat) finds the crystal itself ready to distort, as DFT does, so DFT started from the undistorted crystal. Other minima weren't looked for, and one may be lower.", "The remaining notes are on the crystal's structure and ground state.", "The crystal's relaxation moved far from the starting structure.", "The ground state's bands, in r²SCAN+rVV10, touch or overlap only slightly, and that functional can close a real gap."]}, "run_times": {"this_property": ["The learned potential PET-OMat, relaxations of a supercell with an antisite pair (72 atoms, 2 defect positions): 63 s on 16 vCPUs (AMD EPYC).", "r²SCAN+rVV10 relaxation in a fixed cell, 2 runs (72 atoms, 4 k-points): 4.8 min (20 steps) and 6.5 min (36 steps) on 16 vCPUs (Intel Xeon).", "r²SCAN+rVV10 relaxation in a fixed cell (72 atoms, 4 k-points, 32 steps): 17 s on one H100 GPU.", "r²SCAN+rVV10 single point, 5 runs: from 32 s (18 atoms, 16 k-points) to 4.3 min (72 atoms, 4 k-points, spin-polarised) on 4 vCPUs, summing to 13 min.", "r²SCAN+rVV10 single point, 2 runs (72 atoms): 5 s (4 k-points, spin-polarised) and 7 s (3×3×3 k-mesh) on one H100 GPU.", "r²SCAN+rVV10 single point (72 atoms, 3×3×3 k-mesh): 94 s on 16 vCPUs (AMD EPYC).", "Together these used 4.5 vCPU-hours and 28 s of an H100.", "Its runs, timed or not, include those on the perfect crystal."]}}